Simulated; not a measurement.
{"formula": "C5H8Cl8N6O4P6", "space_group": "P-1", "property": "Bader charges", "method": {"name": "r²SCAN+rVV10, with Bader's analysis of the density", "program": "our DFT code", "known_error": "In our tests on over 100 crystals, our DFT code's and VASP's mean charges of an element differed by 0.01 e in the median, and by about 0.3 e at most, in perchlorates, where our DFT code's match a calculation with all the electrons."}, "notes": ["Sites are numbered by element in the order of the structure's list, and are given only where an element's atoms differ by 0.05 e or more.", "A Bader charge is not an oxidation state: in a salt it's usually smaller, and in an alloy it also counts how the atoms share the space.", "Our own script averages the atoms' charges, and gives any maximum of the density on a bond between two like atoms of a non-metal or metalloid to those atoms.", "The remaining notes are on the crystal's structure and ground state.", "In a crystal of molecules, the gap in r²SCAN+rVV10 was typically 35 to 45% narrower than by G₀W₀ in our tests."], "values": {"mean_charges_e": {"C": 0.34, "H": 0.08, "P": 3.48, "O": -1.37, "N": -2.14, "Cl": -0.62}, "charges_of_unlike_sites_e": {"C1": 0.41, "C2": 0.43, "C3": 0.06, "C4": 0.41, "C5": 0.4, "P1": 3.56, "P2": 3.57, "P3": 3.33, "P4": 3.33, "P5": 3.74, "P6": 3.35}, "mean_basin_volumes_Å3": {"C": 7.1, "H": 5.8, "P": 4.1, "O": 14.9, "N": 18.8, "Cl": 32.0}}, "structure": {"cell": {"a": 6.101, "b": 7.809, "c": 23.92, "alpha": 96.1, "beta": 94.68, "gamma": 99.32}, "sites": [["C", "2i", 0.0206, 0.3401, 0.3262], ["C", "2i", 0.0445, 0.2975, 0.2237], ["C", "2i", 0.1726, 0.385, 0.2799], ["C", "2i", 0.243, 0.5807, 0.2771], ["C", "2i", 0.3848, 0.3066, 0.2913], ["H", "2i", 0.0185, 0.8408, 0.7742], ["H", "2i", 0.0232, 0.2064, 0.3351], ["H", "2i", 0.0936, 0.637, 0.7879], ["H", "2i", 0.1496, 0.6462, 0.6877], ["H", "2i", 0.3321, 0.6462, 0.3171], ["H", "2i", 0.3401, 0.1692, 0.2976], ["H", "2i", 0.3545, 0.6002, 0.2442], ["H", "2i", 0.4886, 0.3788, 0.3283], ["P", "2i", 0.0417, 0.4026, 0.6006], ["P", "2i", 0.0466, 0.2276, 0.6909], ["P", "2i", 0.2159, 0.9187, 0.4082], ["P", "2i", 0.3295, 0.9084, 0.1249], ["P", "2i", 0.4096, 0.2332, 0.1846], ["P", "2i", 0.4529, 0.8077, 0.9207], ["O", "2i", 0.0562, 0.6662, 0.2608], ["O", "2i", 0.0979, 0.4519, 0.3787], ["O", "2i", 0.1872, 0.3128, 0.1787], ["O", "2i", 0.4747, 0.6818, 0.755], ["N", "2i", 0.1268, 0.751, 0.4371], ["N", "2i", 0.1414, 0.9217, 0.3433], ["N", "2i", 0.1852, 0.3532, 0.6532], ["N", "2i", 0.3553, 0.0254, 0.1841], ["N", "2i", 0.4411, 0.9914, 0.0742], ["N", "2i", 0.4377, 0.6942, 0.861], ["Cl", "2i", 0.0024, 0.8176, 0.101], ["Cl", "2i", 0.144, 0.1321, 0.4527], ["Cl", "2i", 0.1485, 0.78, 0.9467], ["Cl", "2i", 0.2561, 0.5191, 0.5517], ["Cl", "2i", 0.2616, 0.1191, 0.7366], ["Cl", "2i", 0.3793, 0.3033, 0.0211], ["Cl", "2i", 0.4425, 0.6853, 0.1339], ["Cl", "2i", 0.4484, 0.0336, 0.5809]], "relaxed_in": "r²SCAN+rVV10", "starting_structure": "a measured one from the Crystallography Open Database"}, "ground_state": {"method": "r²SCAN+rVV10", "program": "our DFT code", "energy_above_hull_meV_per_atom": 194, "magnetic_order": "none"}, "notes_on_the_results": {"notes": ["The basins leave out 4% of the cell, where the density is under 0.001 electrons per bohr³."]}, "run_times": {"this_property": ["Our DFT code, r²SCAN+rVV10 single point with Bader charges (74 atoms, 40 k-points): 1.9 min on 16 vCPUs (Intel Xeon)."]}}